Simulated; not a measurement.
{"film": "amorphous InGaZnO₄ (cooled at 3 K/ps)", "defect": "one added H", "method": "Plane-wave PAW DFT in VASP 6.6.1, with the potentials In_d, Ga_d_GW, Zn, O and H, at 450 eV, in a periodic amorphous cell of about 72 metal atoms, made self-consistent at the one k-point (¼, ¼, ¼). Each run begins with a rough one in PBEsol, which in a charged cell gives a BRMIX warning, as it starts from neutral atoms. Every run is a single point at a structure that r²SCAN relaxed in our DFT code, in a cell that a learned potential had quenched. A defect's structure is a minimum from a search about one site. It needn't be the lowest there, nor its charge the stable one. The cell has one defect for about 100 O, and a uniform background cancels any charge. Its O are matched to the perfect film's by the least movement, which also names any vacant site, and a distance from the defect is from the nearest of that site and its H. r²SCAN and LAK are meta-GGAs, and HSE06 is a screened hybrid. A shift is a core electron's binding energy, as XPS sees it, less its element's mean in the perfect cell. An initial-state shift has no hole, and is that of the depth of r²SCAN's 1s level, for the metals too. A shift with the hole comes from the cost in total energy of taking an electron from one atom's O 1s, In 3d, Ga 2p or Zn 2p shell and out of the cell, while the valence electrons relax, without spin, and the atoms and the other core electrons are held. That cost less the 1s level's depth is set against its mean over eight O, or two atoms of that metal, drawn at random from the perfect cell, and the difference is added to the initial-state shift. A defect's cell is aligned with the perfect one on the levels of the half of the atoms that lie furthest from the defect. The atoms described are any hydroxyl's O, the nearest metal to any H on metal and, where electrons are trapped, the nearby metal or pair of metals whose spheres gain most s electrons in r²SCAN. Beside an H, those must also match the metals that hold the electrons in our DFT code. If that leaves no O or no metal, the most changed one is added, which is that within 4 Å whose 1s level the defect moves most, up or down. In, Ga and Zn count as bonded to O within 2.65, 2.35 and 2.5 Å, and to H within 2.45, 2.2 and 2.25, and H to O within 1.3.", "film's_making": "The film is modelled by 8 cubic, periodic and stoichiometric cells of 168 atoms, with no surface and no hydrogen of their own. A learned potential cooled each from a melt, at 3 K/ps from 1,900 to 700 K, at no pressure. r²SCAN relaxed the cells to zero pressure, though a cube keeps a shear stress of about 1 GPa, and aged them: it put a vacancy (neutral, and +2) or a proton at each O, or a hydride beside each metal atom, relaxed, undid that and relaxed again, and kept any form that was over 0.04 eV lower with no O–O or metal–metal bond. A wider search can still find lower ones. A sputtered or ALD film isn't made so, and its structure may differ.", "known_errors": "An initial-state shift can have the wrong sign beside a defect: in our first 450 or so defects, r²SCAN's hole added 0.4 to 1.0 eV at a hydroxyl, and took 0.3 to 1.0 eV from a metal with trapped electrons, 0.2 ± 0.1 from a hydride's metal and 0.1 ± 0.2 from an O beside a vacancy. Beside a charged defect that was alone, with no free carriers, the shifts would be roughly 0.2 eV higher for each positive charge and lower for each negative one, which can be 100% of them, and that isn't added. The few drawn atoms leave the zero of the shifts with a hole unsure by about 0.04 eV, or 8% of a shift of 0.5 eV. In five defects' cells, a cutoff of 600 eV or four k-points moved r²SCAN's shifts by at most 0.01 eV, or 2% of their mean size. Between gases, such shifts were within about 5% of those of PySCF with all electrons, though each metal had only two or three gases. No larger cell was tried, and no second code has repeated a film.", "lab_check": "Against hydroxyls' measured O 1s shifts in eight crystalline hydroxides and oxyhydroxides, r²SCAN's were 14% (0.16 eV) off on average, mostly too small, which passes our bar of 25%. LAK's and HSE06's were 12% off. In amorphous InGaZnO₄, ZnGa₂O₄ and ZnAl₂O₄, seven separations of O 1s from a metal's line, less the same in that metal's own oxide, were 92% (0.23 eV) off in r²SCAN, which misses that bar, though the sources themselves scatter by 0.1 to 0.3 eV. The shifts of metal–metal bonds in GaSe and InSe had the right sign and were 33% too small, but are too few for a test. No shift at a vacancy or a hydride was checked.", "series": "XPS shifts: added H atoms in amorphous InGaZnO₄ (cooled at 3 K/ps)", "cell": {"name": "cell 2, site 92", "atoms_with_no_defect": "In24 Ga24 Zn24 O96", "side_Å": 12.95, "film's_density_g/cm³": 5.88}, "charge": "−1", "hydrogen_is": "a hydroxyl", "atoms_within_4_Å_of_the_defect_or_described_below,_by_their_numbers_in_this_cell,_xyz_in_Å": "H 168: 0.00 0.00 0.00; O 97: -0.12 0.34 -0.92; O 156: 0.34 -0.98 1.29; Ga 28: -1.29 -0.60 2.05; Zn 64: -1.92 0.88 -1.41; In 23: 1.03 2.17 -0.93; In 12: 0.63 -2.54 -0.09; O 143: -1.58 1.19 1.80; O 92: 0.84 2.86 1.06; O 86: 2.89 1.26 -0.61; Zn 57: 2.14 -1.29 2.21; O 95: -2.82 -0.86 -1.59; O 113: -2.56 -1.80 1.41; O 96: 1.33 -2.45 -2.11; O 132: -1.10 -3.27 -1.13; O 85: -2.42 2.64 -0.56; O 121: 2.43 -2.63 0.91; Zn 71: -2.81 -2.40 -0.46; In 0: -0.14 2.45 2.82; Ga 44: -2.64 2.60 1.23; In 2: -0.37 2.68 -3.40", "about_this_form": ["In r²SCAN this form's highest filled level lies over the conduction edge or within 0.3 eV of it, so in a larger cell the band may take its electrons.", "Its H is bonded as at charge +1, and metals nearby trap the two further electrons. Except in Ga-rich films with no In, such forms nearly always lie over their site's form at +1 in HSE06, even with the Fermi level at the conduction edge."], "atoms": [{"line": "O 1s of atom 97", "is": "a hydroxyl's O", "neighbours_(and_how_many_O_each_metal_has)": "Zn at 1.95 Å (4 O), In at 2.17 Å (4 O); H at 0.984 Å", "from_the_defect_Å": 0.98, "in_the_perfect_film": "Zn at 1.95 Å (4 O), In at 2.01 Å (4 O), In at 2.09 Å (5 O)", "moved_from_there_Å": 1.45, "initial-state_shift_in_r²SCAN_eV": -0.33, "of_which_the_change_from_the_perfect_film_eV": -0.19, "shift_with_the_hole_eV": {"r²SCAN": 0.02, "LAK": 0.09, "HSE06": -0.07}}, {"line": "In 3d of atom 2", "is": "a metal with a share of the trapped electrons", "neighbours": "O at 2.11, 2.12, 2.22 and 2.41 Å; nearest metal In at 2.88 Å", "from_the_defect_Å": 4.34, "in_the_perfect_film": "O at 2.06, 2.07, 2.09, 2.19 and 2.23 Å; nearest metal Zn at 3.00 Å", "moved_from_there_Å": 0.24, "s_electrons_gained_in_r²SCAN": 0.16, "initial-state_shift_in_r²SCAN_eV": -0.22, "of_which_the_change_from_the_perfect_film_eV": -0.13, "shift_with_the_hole_eV": {"r²SCAN": -0.93, "LAK": -0.93, "HSE06": -1.03}}], "other_atoms_within_4_Å": {"columns": "the atom (and its neighbours), its distance from the defect in Å, its initial-state shift in r²SCAN, and the change in that from the perfect film, in eV", "rows": ["O 156 (InGaZn) 1.66 -0.04 0.06", "Ga 28 (4 O) 2.49 -0.19 0.04", "Zn 64 (4 O) 2.54 -0.28 -0.16", "In 23 (4 O) 2.58 -0.26 -0.20", "In 12 (5 O) 2.62 0.44 0.12", "O 143 (InGa2) 2.68 -0.18 -0.10", "O 92 (In2Zn) 3.16 -0.82 -0.36", "O 86 (In2Ga) 3.21 -0.39 -0.19", "Zn 57 (4 O) 3.34 -0.11 0.06", "O 95 (GaZn2) 3.35 -0.38 -0.29", "O 113 (InGaZn2) 3.43 0.38 0.04", "O 96 (In3Ga) 3.50 0.28 -0.01", "O 132 (In3Zn) 3.62 0.71 0.01", "O 85 (InGaZn) 3.63 -0.36 -0.03", "O 121 (InGaZn) 3.69 -0.38 0.06", "Zn 71 (4 O) 3.72 -0.05 -0.06", "In 0 (6 O) 3.74 0.03 -0.07", "Ga 44 (4 O) 3.90 -0.16 -0.01"]}, "initial-state_shifts_in_r²SCAN_of_the_cell's_95_O_other_than_a_hydroxyl's": {"mean_change_from_the_perfect_film_of_the_10_within_4_Å_eV": -0.08, "greatest_eV": {"here": 0.98, "at_the_same_sites_in_the_perfect_film": 0.99}, "number_over_+0.8_eV": {"here": 5, "at_the_same_sites_in_the_perfect_film": 5}}, "rough_addition_to_the_shifts_beside_the_defect_if_it_were_alone,_with_no_background_or_free_carriers,_as_a_point_charge_in_the_film's_calculated_static_permittivity_eV": -0.21, "mean_seconds_for_one_hole_on_16_vCPUs,_with_the_last_two_starting_from_r²SCAN's_orbitals": {"the start in PBEsol": 244, "r²SCAN": 542, "LAK": 582, "HSE06": 3234}, "run_times": ["r²SCAN ground state, with core levels and field gradients, in VASP, 2 runs (168 to 169 atoms): 777 to 847 s each on 16 vCPUs (AMD EPYC).", "single points with a core hole in r²SCAN, then LAK, then HSE06, in VASP, 2 runs (169 atoms): 4,531 to 4,680 s each on 16 vCPUs (AMD EPYC).", "LAK ground state, with core levels and field gradients, in VASP (169 atoms): 1,207 s on 16 vCPUs (AMD EPYC).", "HSE06 ground state, with core levels and field gradients, in VASP (169 atoms): 2,907 s on 16 vCPUs (Intel Xeon)."]}